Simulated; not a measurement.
{"formula": "YMoC2", "space_group": "Pnma", "property": "vacancy", "of": {"defect": "Y vacancy", "charge": 0}, "method": {"name": "r²SCAN supercell, relaxed in a fixed cell", "program": "dft", "known_error": "In 25 pure metals the vacancy's energy was 0.3 eV from the measured one on average and up to 1.1 eV off; no alloy or metallic compound was checked, and of magnetic compounds only two oxides, whose O vacancies were 0.3 and 0.9 eV too high."}, "notes": ["It is in a supercell of 96 atoms that repeats every 11.4 Å.", "In the compound the chemical potential of Y is at most its element's, and wherever it is lower, the vacancy costs less by as much."], "structure": {"cell": {"a": 5.704, "b": 3.394, "c": 10.758}, "sites": [["Y", "4c", 0.0873, 0.25, 0.1378], ["Mo", "4c", 0.4011, 0.25, 0.8897], ["C", "4c", 0.1573, 0.25, 0.7526], ["C", "4c", 0.221, 0.25, 0.4821]], "relaxed_in": "r²SCAN", "starting_structure": "a calculated one from the Materials Project"}, "values": {"formation_energy_with_its_atom_put_in_its_element_eV": 5.18, "the_same_with_no_atom_moved_eV": 6.3, "element_as": "hcp Y (space group P6_3/mmc, ferromagnetic in r²SCAN, unlike the real metal; the moments lower that metal by about 40 meV per Y atom)", "change_of_net_moment_muB": 0.0}, "ground_state": {"method": "r²SCAN", "program": "dft", "energy_above_hull_meV_per_atom": 29, "magnetic_order": "none"}, "notes_on_the_results": {"notes": ["Relaxing moves the nearest atoms: 7 C by between 0.90 Å inwards and 0.12 Å outwards. That counts only the distance from the site, and the whole move is up to 1.82 Å. The distances that shorten by 0.4 Å or more, to under 3.6 Å, are 1 C–C from 3.39 to 1.31 Å, 1 C–Mo from 4.00 to 2.29 Å, 2 C–Mo from 3.98 to 3.34 Å, 1 C–C from 4.43 to 2.89 Å, 1 C–C from 3.73 to 2.91 Å and 1 C–C from 4.49 to 3.31 Å.", "A learned potential (PET-OMat) gave DFT its first guess. It also pushed the atoms around this vacancy to look for other minima, and the lowest that it reached in that way led DFT to the form that counts. Such a search can miss a still lower one. Also relaxed: the same site from its first guess, 0.61 eV higher (its largest move is C's 0.17 Å). That comparison is only on the relaxation's coarser k-points."]}, "run_times": {"this_property": ["The learned potential PET-OMat, relaxations of a supercell with a vacancy (95 atoms, 1 defect position): 86 s on 16 vCPUs (AMD EPYC).", "r²SCAN relaxation in a fixed cell, 3 runs (3×3×3 k-mesh): from 90 s (95 atoms, 5 steps) to 2.9 min (95 atoms, 8 steps) on 16 vCPUs (AMD EPYC), summing to 6.5 min.", "r²SCAN single point, 7 runs: from 15 s (16 atoms, 750 k-points) to 6.0 min (95 atoms, 5×5×5 k-mesh) on 16 vCPUs (AMD EPYC), summing to 18 min.", "r²SCAN single point (16 atoms, 162 k-points): 16 s on 4 vCPUs (AMD EPYC).", "Together these used 6.9 vCPU-hours.", "Its runs, timed or not, include those on the perfect crystal, but not any shared ones behind its element's energy."]}}